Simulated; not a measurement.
{"formula": "Rb2RuO4", "space_group": "Pnma", "property": "surface energy and band edges", "of": {"face": "(1 0 1)", "termination": "2 O, with Rb at 0.18 Å beneath it as cut"}, "method": {"name": "r²SCAN on a slab, with HSE06 for the band edges that are marked so", "program": "dft", "known_error": "Magnets with a gap are untested, and on ten faces of other crystals ionisation energies were on average 0.8 eV too low in r²SCAN and 0.4 eV off in HSE06, and up to 1.7 and 1.1 too low."}, "notes": ["The slab was started in the crystal's magnetic order, and no other was tried at the face.", "The band edges are the crystal's own, and leave out the face's states in the gap.", "The moments are sizes, for each element's outermost atoms, however deep those lie. Each is within a sphere whose radius is about 0.4 of its atom's shortest bond, so a change in that bond at the face changes the value by that alone.", "The cut breaks 25.8 Rb–O (2.86 to 3.49 Å) bonds per nm², for the two new faces together.", "The slab's atoms weren't shaken in DFT, so any distortion that orders the orbitals at the face may have been missed. In our tests with a U on six faces whose ions have a choice of orbitals, shaking lowered two surface energies, by 12 and 23%.", "The slab is bare and stoichiometric. A learned potential (PET-OMat) chose its cut and starting positions, from which r²SCAN relaxed it, with its middle held. A reconstruction may have been missed.", "The remaining notes are on the crystal's structure and ground state.", "r²SCAN can choose the wrong magnetic order, or give one to a crystal that really has none."], "caution": "The crystal's structure or ground state is in some doubt; see the notes after the results.", "values": {"surface_energy_J_per_m2": 0.26, "ionisation_energy_eV": 4.02, "electron_affinity_eV": 2.66, "ionisation_energy_hse06_eV": 5.06, "electron_affinity_hse06_eV": 2.37, "gap_at_face_eV": 0.57, "filled_surface_states_above_valence_top_eV": 0.55, "empty_surface_states_below_conduction_bottom_eV": 0.24, "tensile_surface_stress_averaged_over_directions_N_per_m": 0.1, "outer_atoms_move_out_from_slab_middle_A": {"O": -0.09}, "moment_within_spheres_of_topmost_atoms_μB": {"Ru": 0.79}, "their_moment_within_spheres_in_the_crystal_μB": {"Ru": 0.79}}, "structure": {"cell": {"a": 8.098, "b": 6.219, "c": 11.041}, "sites": [["Rb", "4c", 0.007, 0.25, 0.2045], ["Rb", "4c", 0.342, 0.25, 0.9203], ["Ru", "4c", 0.2811, 0.25, 0.5778], ["O", "4c", 0.1956, 0.25, 0.4291], ["O", "4c", 0.4984, 0.25, 0.5758], ["O", "8d", 0.2024, 0.0182, 0.6513]], "relaxed_in": "r²SCAN", "starting_structure": "a calculated one from the Materials Project", "slab": {"atoms": 168, "thickness_A": 19.6, "surface_cell": {"a": 12.44, "b": 13.69, "gamma": 90.0}}}, "ground_state": {"method": "r²SCAN", "program": "dft", "energy_above_hull_meV_per_atom": 0, "magnetic_order": "antiferromagnetic"}, "notes_on_the_results": {"notes": ["Another cut of this face gives 0.31 J/m².", "The remaining notes are on the crystal's structure and ground state.", "Learned potentials relaxed some other structures of this formula and put them higher, and DFT didn't calculate them, so one may still be lower.", "Without a U, the gap in r²SCAN of a compound with moments on an open d shell can be several times too narrow.", "The ground state leaves out spin–orbit coupling, which is strong on Ru, and can change or remove the moments, and with them the order and any gap."]}, "run_times": {"this_property": ["The learned potential PET-OMat, first guess at the structure, which DFT may not use (56 atoms): 11 s on 4 vCPUs (AMD EPYC).", "The learned potential PET-OMat, screening and relaxations of candidate slabs, 5 runs: from 9 s (at most 96 atoms) to 23 min (at most 200 atoms, 10 faces) on 16 vCPUs, summing to 36 min.", "r²SCAN relaxation in a fixed cell, 6 runs (4 k-points, spin-polarised, cell with vacuum): from 66 s (56 atoms, 5 steps) to 8.7 min (168 atoms, 8 steps) on 16 vCPUs (AMD EPYC), summing to 28 min.", "r²SCAN single point, 10 runs (spin-polarised, cell with vacuum): from 29 s (56 atoms, 2 k-points) to 6.6 min (168 atoms, 9 k-points) on 16 vCPUs (AMD EPYC), summing to 25 min.", "r²SCAN single point, 3 runs (56 atoms, spin-polarised): from 71 s (12 k-points) to 3.1 min (6 k-points, cell with vacuum) on 4 vCPUs (Intel Xeon), summing to 6.7 min.", "r²SCAN single point, 2 runs (spin-polarised): 80 s (56 atoms, 54 k-points) and 2.0 min (112 atoms, 9 k-points, cell with vacuum) on 16 vCPUs.", "r²SCAN single point with band energies, 5 runs (spin-polarised): from 18 s (56 atoms, 8 k-points, bands at 1 k-point) to 13 min (168 atoms, 9 k-points, bands at 14 k-points, cell with vacuum) on 16 vCPUs (AMD EPYC), summing to 34 min.", "HSE06 single point with band energies (56 atoms, 4 k-points, bands at 3 k-points, spin-polarised): 58 s on 32 vCPUs (AMD EPYC).", "HSE06 single point, 4 runs (spin-polarised, cell with vacuum): from 96 s (56 atoms, 2 k-points) to 30 min (112 atoms, 4 k-points) on 16 vCPUs (AMD EPYC), summing to 61 min.", "r²SCAN relaxation in a fixed cell, 2 runs (4 k-points, spin-polarised, cell with vacuum): 73 s (56 atoms, 7 steps) and 4.0 min (112 atoms, 5 steps) on 16 vCPUs.", "Together these used 52 vCPU-hours.", "These runs were for 4 cuts of its faces together."]}}